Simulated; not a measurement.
{"formula": "Sr3In3Ga8", "space_group": "Immm", "property": "electric field gradients and quadrupole couplings", "method": {"name": "r²SCAN", "program": "dft", "known_error": "In our tests on 74 crystals, 83 quadrupole couplings of various elements lay typically 10% from the measured ones, and within 25% four times in five, though small ones can be far off."}, "notes": ["The gradients are for atoms at rest. Vzz is the tensor's principal value of largest size. A coupling is the size of eQVzz/h, for the isotope's tabulated quadrupole moment Q (Stone, IAEA, INDC(NDS)-0833, 2021). A site's number counts its element's sites in the structure's order.", "Spin–orbit coupling is left out, which can move the gradients at and beside In. In our tests it moved some heavy elements' by next to nothing, and Bi's in Bi₂Se₃ by over half."], "caution": "Some of these results are doubtful; see the notes after them.", "structure": {"cell": {"a": 4.474, "b": 10.234, "c": 14.116}, "sites": [["Sr", "2a", 0, 0, 0], ["Sr", "4i", 0, 0, 0.3117], ["In", "2d", 0.5, 0, 0.5], ["In", "4h", 0, 0.2182, 0.5], ["Ga", "8l", 0, 0.2659, 0.1604], ["Ga", "8l", 0, 0.3731, 0.3351]], "relaxed_in": "r²SCAN", "starting_structure": "a calculated one from the Alexandria database"}, "values": {"sites": {"Sr1": {"Vzz_1e21_V_per_m2": 1.45, "asymmetry": 0.03, "isotope": "87Sr", "quadrupole_coupling_size_MHz": 10.7, "highest_NQR_line_MHz": 1.78}, "Sr2": {"Vzz_1e21_V_per_m2": -2.0, "asymmetry": 0.44, "isotope": "87Sr", "quadrupole_coupling_size_MHz": 14.7, "highest_NQR_line_MHz": 2.41}, "In1": {"Vzz_1e21_V_per_m2": 4.39, "asymmetry": 0.12, "isotope": "115In", "quadrupole_coupling_size_MHz": 81.9, "highest_NQR_line_MHz": 13.6}, "In2": {"Vzz_1e21_V_per_m2": -9.61, "asymmetry": 0.75, "isotope": "115In", "quadrupole_coupling_size_MHz": 179, "highest_NQR_line_MHz": 28.5}, "Ga1": {"Vzz_1e21_V_per_m2": 5.56, "asymmetry": 0.84, "Vzz_axis": "at 82° to its shortest bond (to Ga)", "isotope": "69Ga", "quadrupole_coupling_size_MHz": 23.0, "highest_NQR_line_MHz": 12.8}, "Ga2": {"Vzz_1e21_V_per_m2": 1.66, "asymmetry": 0.58, "Vzz_axis": "towards a neighbouring In", "isotope": "69Ga", "quadrupole_coupling_size_MHz": 6.85, "highest_NQR_line_MHz": 3.61}}}, "ground_state": {"method": "r²SCAN", "program": "dft", "energy_above_hull_meV_per_atom": 61, "magnetic_order": "none"}, "notes_on_the_results": {"notes": ["By Löwdin's projections, Ga1's p orbital along the axis of Vzz holds 0.58 electrons, and the two across it 0.70 each on average; Ga2's p orbital along the axis of Vzz holds 0.71 electrons, and the two across it 0.73 each on average. These counts move charge from anions to cations, so they compare only between sites with like neighbours, and to about 0.03 electron. In our tests an imbalance of under 0.2 electron followed the gradient poorly.", "At Sr1, Sr2, In1 and In2, a coarser mesh of k-points may change the gradient by up to a quarter, or by 0.04 × 10²¹ V/m² where it is small.", "Where the asymmetry is near 1, Vzz's sign and axis say little."]}, "run_times": {"this_property": ["r²SCAN single point with electric field gradients, 2 runs (14 atoms): 14 s (288 k-points) and 20 s (675 k-points) on 16 vCPUs (AMD EPYC).", "r²SCAN single point (14 atoms, 288 k-points): 18 s on 16 vCPUs (AMD EPYC).", "Together these used 14 vCPU-minutes."]}}